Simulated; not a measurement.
{"formula": "Tl2SrCaBr6", "space_group": "R3", "property": "refractive index and optical absorption", "method": {"name": "r²SCAN+rVV10 by independent particles, moved to HSE06's gap, without excitons, local fields, phonons or spin–orbit coupling", "program": "dft", "known_error": "In our tests on 54 crystals with direct gaps over 1.2 eV, it missed the refractive index measured below the gap by 3% on average, while Abbe numbers were about a quarter too high, and absorption near the edge was often only half the measured."}, "notes": ["If p, d or f levels of Tl form a band edge, spin–orbit coupling mixes them, which can brighten a weak or forbidden transition, though not one that parity forbids.", "The onsets share the error of HSE06's gap. In our tests on ten halides of Tl or Pb, HSE06 without spin–orbit coupling missed the measured gap by 0.3 eV on average, either way.", "In our tests on five halides of Tl or Pb, HSE06's gap with the coupling was 0.4 to 1.0 eV narrower than the measured one.", "Coordinates of k are in the reciprocal axes of the conventional cell.", "The remaining notes are on the crystal's structure and ground state.", "Without spin–orbit coupling, the gap in r²SCAN+rVV10 of a halide of Tl or Pb is typically about 10% too narrow.", "With spin–orbit coupling a gap in r²SCAN+rVV10 is usually too narrow, so it needn't be nearer the real one than the gap without."], "caution": "Some of these results are doubtful; see the notes after them.", "values": {"refractive_index_at_long_wavelengths": 1.88, "electronic_permittivity": 3.52, "refractive_index_at_589_nm": 1.93, "refractive_index_at_589_nm_by_polarisation": {"across c": 1.94, "along c": 1.9}, "birefringence_at_long_wavelengths": 0.036, "birefringence_at_589_nm": 0.04, "abbe_number": 24, "onset_of_direct_absorption_at_1_per_μm_eV": 5.06, "onset_above_band_gap_eV": 0.06, "onset_of_direct_absorption_at_10_per_μm_eV": 5.12, "direct_absorption_at_589_nm_per_μm": 0, "efficiency_of_an_ideal_solar_cell_0.5_μm_thick_by_direct_absorption_percent": 0.0}, "structure": {"cell": {"a": 7.999, "c": 19.481}, "sites": [["Tl", "3a", 0, 0, 0], ["Tl", "3a", 0, 0, 0.4986], ["Sr", "3a", 0, 0, 0.2198], ["Ca", "3a", 0, 0, 0.7184], ["Br", "9b", 0.0719, 0.339, 0.7918], ["Br", "9b", 0.0789, 0.7193, 0.2939]], "relaxed_in": "r²SCAN+rVV10", "starting_structure": "a calculated one from the Alexandria database"}, "ground_state": {"method": "r²SCAN+rVV10", "program": "dft", "energy_above_hull_meV_per_atom": 52, "magnetic_order": "none"}, "notes_on_the_results": {"notes": ["Every transition is moved up by 0.57 eV, which makes the least direct gap 5.03 eV, as in HSE06. The band gap in HSE06 is 5.00 eV, and without phonons nothing is absorbed between the two.", "The transition across r²SCAN+rVV10's least direct gap, at the zone-boundary point k = (0, 0, 1.5), is weak: its Kane energy 2|p|²/m is 0.27 eV, as a mean over polarisations (0.00 across c and 0.82 along c). The first transition at that point whose mean Kane energy is 1 eV or more lies 0.05 eV higher. But absorption is strong just above that gap, so the transition across the least direct gap doesn't describe the edge.", "The polarisations' onsets lie close together: their spread, from where one reaches 1 per μm to where all do, is 0.04 eV.", "Up to 12 eV, the mean ε₂, smoothed by 0.1 eV, has peaks of 6.5 at 6.4 eV and 3.6 at 10.1 eV.", "Spin–orbit coupling, which is left out, narrows the least direct gap by 0.34 eV, and may move the onsets by as much."]}, "run_times": {"this_property": ["HSE06 single point with band energies (10 atoms, 16 k-points, bands at 4 k-points): 37 s on 16 vCPUs (Intel Xeon).", "r²SCAN+rVV10 single point with independent-particle optics (10 atoms, 4×4×4 k-mesh, 116 bands, k·p interpolation between the k-points): 2.0 min on 4 vCPUs (Intel Xeon).", "r²SCAN+rVV10 single point with independent-particle optics (10 atoms, 4×4×4 k-mesh, 1 k-point for the optics, 39 empty bands): 81 s on 4 vCPUs (Intel Xeon).", "Together these used 23 vCPU-minutes."]}}